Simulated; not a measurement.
{"formula": "Ti6TaNb2", "space_group": "Ibam", "property": "relaxed structure and formation energy", "method": {"name": "r²SCAN", "program": "dft", "known_error": "On alloys and other crystals with few anions or none in our tests, it missed measured formation enthalpies by 0.05 eV per atom and volumes by 1.5% on average. Its competing phases and elements may have used any of our builds. Put on one zero, their energies agreed within 0.13 meV per atom in nine of ten, but about one magnetic run in fifty ended in another state."}, "notes": ["A learned potential took the relaxation's first steps, and DFT finished it. No distortion of lower symmetry was looked for, except any that an order of spins or orbitals brings, so the crystal may be unstable against one.", "The values with spin–orbit coupling rest on a further run, with no atom moved. All the others leave it out.", "The hull is built from a list of measured and predicted phases of these elements, in the same method. Most of those were relaxed by a learned potential and then loosely by DFT, which in a few left the potential's cell as it was.", "In our tests the cohesive energies of 22 transition metals missed by 0.4 eV per atom on average, and a compound carries its elements' errors in proportion.", "The states at the Fermi level are averaged over about 0.1 eV.", "A label such as Ti1 counts that element's sites, in the structure's order.", "The formation energy is relative to ω-Ti (lower in r²SCAN than its usual form), bcc Ta and bcc Nb.", "Our list of phases has no other structure of this formula, so none was compared."], "structure": {"cell": {"a": 5.034, "b": 7.455, "c": 16.982}, "sites": [["Ti", "8h", 0, 0, 0.0855], ["Ti", "16k", 0.0821, 0.3232, 0.1673], ["Ta", "4a", 0, 0, 0.25], ["Nb", "8j", 0.0963, 0.6709, 0]], "relaxed_in": "r²SCAN", "before_relaxation": {"source": "a calculated one from the Alexandria database", "space_group": "Ibam", "cell": {"a": 5.032, "b": 7.526, "c": 16.921}, "sites": [["Ti", "8h", 0, 0, 0.0846], ["Ti", "16k", 0.0784, 0.3239, 0.1672], ["Ta", "4a", 0, 0, 0.25], ["Nb", "8j", 0.0885, 0.6694, 0]]}}, "values": {"formation_energy_eV_per_atom": 0.065, "energy_above_hull_meV_per_atom": 67, "cohesive_energy_eV_per_atom": 5.37, "band_gap_eV": 0.0, "states_at_fermi_level_per_eV_per_atom": 0.99, "unenhanced_sommerfeld_coefficient_mJ_per_K2_per_mol_of_atoms": 2.32, "density_g_per_cm3": 6.82, "volume_Å3_per_atom": 17.7, "magnetic_order": "none", "formation_energy_with_spin_orbit_eV_per_atom": 0.064, "band_gap_with_spin_orbit_eV": 0.0, "states_at_fermi_level_with_spin_orbit_per_eV_per_atom": 0.98, "dimensions_of_bonding": 3, "is_polar": false, "nearest_neighbours_Å": {"Nb–Nb": 2.73, "Ti–Ti": 2.74, "Ti–Ta": 2.79}, "neighbours": {"Ti1": "1 Ta at 2.79 Å, 4 Nb (2 at 2.80 and 2 at 2.89 Å) and 5 Ti (2 at 2.81, 2 at 2.84 and 1 at 2.90 Å)", "Ti2": "8 Ti (6 at 2.74 to 2.93 and 2 at 3.45 to 3.50 Å), 3 Ta (1 at 2.82, 1 at 2.85 and 1 at 3.51 Å) and 2 Nb at 2.98 and 3.46 Å", "Ta": "14 Ti (10 at 2.79 to 2.85 and 4 at 3.51 Å)", "Nb": "3 Nb (1 at 2.73 and 2 at 2.78 Å) and 8 Ti (6 at 2.80 to 2.98 and 2 at 3.46 Å)"}, "lowest_mixture_of_other_formulas": [{"formula": "Ti", "share_of_atoms": 0.667}, {"formula": "Ta2Nb3", "space_group": "C2/m", "share_of_atoms": 0.229, "formation_energy_eV_per_atom": -0.005, "structure_is_by_analogy": true}, {"formula": "Ta3Nb13", "space_group": "Amm2", "share_of_atoms": 0.105, "formation_energy_eV_per_atom": -0.003, "structure_is_from": "Alexandria"}], "energy_above_that_mixture_meV_per_atom": 67}, "notes_on_the_results": {"notes": ["No lower state came from starting with parallel or opposed spins."]}, "run_times": {"relaxation_and_ground_state": ["The learned potential PET-MAD, first guess at the structure, which DFT may not use (18 atoms): 12 s on 4 vCPUs (AMD EPYC).", "r²SCAN single point, 2 runs (18 atoms): 35 s (135 k-points, light settings) and 73 s (36 k-points, spin-polarised) on 4 vCPUs (Intel Xeon).", "r²SCAN single point, 18 runs (18 atoms): from 14 s to 47 s (both of those: 135 k-points, spin-polarised, light settings) on 16 vCPUs (Intel Xeon), summing to 8.3 min.", "r²SCAN relaxation (18 atoms, 135 k-points, 8 steps): 24 s on 16 vCPUs (Intel Xeon).", "r²SCAN single point with band energies (18 atoms, 160 k-points, bands at 164 k-points): 29 s on 16 vCPUs (Intel Xeon).", "r²SCAN single point with density of states (18 atoms, 72 k-points, 576-point k-mesh for the density of states): 17 s on 16 vCPUs (Intel Xeon).", "r²SCAN+SOC single point with density of states (18 atoms, 72 k-points, 576-point k-mesh for the density of states): 54 s on 16 vCPUs (Intel Xeon).", "Together these used 2.9 vCPU-hours."]}}